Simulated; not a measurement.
{"formula": "Sc4Ru2RhGa", "space_group": "R-3m", "property": "plasma frequency and Fermi velocity", "method": {"name": "r²SCAN", "program": "The DFT code and BoltzTraP2 26.3.1", "known_error": "In our tests on 28 metals, its plasma frequencies missed the measured ones by 13% in the median and were mostly too high, most of all in the magnets Fe and FeSn, at 1.7 and 2.6 times the measured."}, "notes": ["BoltzTraP2 interpolated the bands from 396 irreducible k-points. The sums over the Fermi surface are at 300 K, without spin–orbit coupling. The plasma frequency is Drude's, unscreened. All electrons are taken to have one mean free path λ, which isn't calculated. Correlations that make electrons heavier are left out."], "values": {"plasma_frequency_eV": 4.13, "rms_fermi_velocity_1e5_m_per_s": 4.17, "resistivity_times_mean_free_path_1e-16_ohm_m2": 13.0, "lowest_plasma_frequency_eV": 4.13, "highest_plasma_frequency_eV": 4.14, "resistivity_times_mean_free_path_along_best_axis_1e-16_ohm_m2": 12.7, "resistivity_times_mean_free_path_along_worst_axis_1e-16_ohm_m2": 13.2}, "structure": {"cell": {"a": 4.555, "c": 22.509}, "sites": [["Sc", "6c", 0, 0, 0.1216], ["Sc", "6c", 0, 0, 0.3729], ["Ru", "6c", 0, 0, 0.2486], ["Rh", "3a", 0, 0, 0], ["Ga", "3b", 0, 0, 0.5]], "relaxed_in": "r²SCAN", "starting_structure": "a calculated one from the Alexandria database"}, "ground_state": {"method": "r²SCAN", "program": "dft", "energy_above_hull_meV_per_atom": 27, "magnetic_order": "none"}, "notes_on_the_results": {"notes": ["The plasma frequency is 4.14 eV in the ab plane and 4.13 along c, with a root mean square of 4.13. On their own k-mesh, these sums have 0.63 states per eV and atom at the Fermi level.", "The resistivity times λ is 13.2 × 10⁻¹⁶ Ω m² in the ab plane and 12.7 along c, with a harmonic mean of 13.0."]}, "run_times": {"this_property": ["r²SCAN single point with band energies (8 atoms, 392 k-points, bands at 58 k-points): 15 s on 4 vCPUs (AMD EPYC).", "r²SCAN single point with band energies, 4 runs (8 atoms, 392 k-points): from 9 s (bands at 169 k-points) to 15 s (bands at 320 k-points) on 16 vCPUs (AMD EPYC), summing to 48 s.", "BoltzTraP2, band interpolation and Boltzmann transport, 3 runs (8 atoms, 4 bands): from 3 s (169 irreducible k-points) to 4 s (396 irreducible k-points) on 4 vCPUs (AMD EPYC), summing to 11 s.", "Together these used 15 vCPU-minutes."]}}